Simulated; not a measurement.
{"formula": "Ca3CeV4O12", "space_group": "Pm", "property": "electric field gradients and quadrupole couplings", "method": {"name": "r²SCAN+U (U = 1 eV on Ce and 1 eV on V)", "program": "dft", "known_error": "In our tests on 74 crystals, none a known magnet or with a U, 83 quadrupole couplings lay typically 10% from the measured ones, but small ones can be far off, and in four salts with nearly degenerate d orbitals Fe's Mössbauer splittings were mostly 1.6 to 3 times too large."}, "notes": ["The gradients are for atoms at rest. Vzz is the tensor's principal value of largest size. A coupling is the size of eQVzz/h, for the isotope's tabulated quadrupole moment Q (Stone, IAEA, INDC(NDS)-0833, 2021). A site's number counts its element's sites in the structure's order.", "Spin–orbit coupling is left out, which can move the gradients at and beside Ce. In our tests it moved some heavy elements' by next to nothing, and Bi's in Bi₂Se₃ by over half.", "The remaining notes are on the crystal's structure and ground state.", "r²SCAN+U can choose the wrong magnetic order, or give one to a crystal that really has none."], "caution": "Some of these results are doubtful; see the notes after them.", "structure": {"cell": {"a": 5.319, "b": 7.703, "c": 5.395, "beta": 90.1}, "sites": [["Ca", "1a", 0, 0, 0], ["Ca", "1a", 0.491, 0, 0.504], ["Ca", "1b", 0.5026, 0.5, 0.5823], ["Ce", "1b", 0.99, 0.5, 0.0798], ["V", "2c", 0.4946, 0.2449, 0.0426], ["V", "2c", 0.9973, 0.2456, 0.5425], ["O", "1a", 0.5682, 0, 0.0623], ["O", "1a", 0.9222, 0, 0.5547], ["O", "1b", 0.069, 0.5, 0.5306], ["O", "1b", 0.4281, 0.5, 0.0239], ["O", "2c", 0.2112, 0.2161, 0.2452], ["O", "2c", 0.275, 0.213, 0.7491], ["O", "2c", 0.7156, 0.2897, 0.3343], ["O", "2c", 0.7775, 0.2832, 0.8354]], "relaxed_in": "r²SCAN+U (U = 1 eV on Ce and 1 eV on V)", "starting_structure": "a guess, made by putting other elements into another crystal's structure, and relaxing or resizing it with learned potentials"}, "values": {"sites": {"Ca1": {"Vzz_1e21_V_per_m2": -1.78, "asymmetry": 0.18, "isotope": "43Ca", "quadrupole_coupling_size_MHz": 1.76, "highest_NQR_line_MHz": 0.375}, "Ca2": {"Vzz_1e21_V_per_m2": -2.49, "asymmetry": 0.06, "isotope": "43Ca", "quadrupole_coupling_size_MHz": 2.45, "highest_NQR_line_MHz": 0.526}, "Ca3": {"Vzz_1e21_V_per_m2": -2.34, "asymmetry": 0.26, "isotope": "43Ca", "quadrupole_coupling_size_MHz": 2.31, "highest_NQR_line_MHz": 0.492}, "Ce": {"Vzz_1e21_V_per_m2": null}, "V1": {"Vzz_1e21_V_per_m2": 4.1, "asymmetry": 0.33, "Vzz_axis": "towards a neighbouring O", "isotope": "51V", "quadrupole_coupling_size_MHz": 5.15, "highest_NQR_line_MHz": 1.09}, "V2": {"Vzz_1e21_V_per_m2": 3.58, "asymmetry": 0.48, "Vzz_axis": "towards a neighbouring O", "isotope": "51V", "quadrupole_coupling_size_MHz": 4.5, "highest_NQR_line_MHz": 0.941}, "O1": {"Vzz_1e21_V_per_m2": 4.19, "asymmetry": 0.7, "isotope": "17O", "quadrupole_coupling_size_MHz": 2.59, "highest_NQR_line_MHz": 0.721}, "O2": {"Vzz_1e21_V_per_m2": 4.27, "asymmetry": 0.62, "isotope": "17O", "quadrupole_coupling_size_MHz": 2.64, "highest_NQR_line_MHz": 0.745}, "O3": {"Vzz_1e21_V_per_m2": 3.77, "asymmetry": 0.63, "isotope": "17O", "quadrupole_coupling_size_MHz": 2.34, "highest_NQR_line_MHz": 0.657}, "O4": {"Vzz_1e21_V_per_m2": 3.71, "asymmetry": 0.82, "isotope": "17O", "quadrupole_coupling_size_MHz": 2.3, "highest_NQR_line_MHz": 0.625}, "O5": {"Vzz_1e21_V_per_m2": -2.66, "asymmetry": 0.8, "isotope": "17O", "quadrupole_coupling_size_MHz": 1.65, "highest_NQR_line_MHz": 0.451}, "O6": {"Vzz_1e21_V_per_m2": 2.46, "asymmetry": 0.38, "isotope": "17O", "quadrupole_coupling_size_MHz": 1.52, "highest_NQR_line_MHz": 0.444}, "O7": {"Vzz_1e21_V_per_m2": -2.91, "asymmetry": 0.76, "isotope": "17O", "quadrupole_coupling_size_MHz": 1.8, "highest_NQR_line_MHz": 0.497}, "O8": {"Vzz_1e21_V_per_m2": 2.71, "asymmetry": 0.45, "isotope": "17O", "quadrupole_coupling_size_MHz": 1.68, "highest_NQR_line_MHz": 0.485}}}, "ground_state": {"method": "r²SCAN+U", "program": "dft", "energy_above_hull_meV_per_atom": 0, "magnetic_order": "ferrimagnetic", "kind_of_order_is_decided_in_this_method": false}, "notes_on_the_results": {"notes": ["In 10²¹ V/m², Vzz comes out as −8.72 (asymmetry 0.70) at Ce. That isn't given as a value, since the f shell may be partly filled, and this calculation can't be relied on for which of its orbitals are filled.", "By Löwdin's projections, V1's d orbitals hold 3.23 electrons, and dxy + dx²−y² − (dxz + dyz)/2 − dz² is +0.49, with z along the axis of Vzz; V2's d orbitals hold 3.23 electrons, and dxy + dx²−y² − (dxz + dyz)/2 − dz² is +0.47, with z along the axis of Vzz. These counts move charge from anions to cations, so they compare only between sites with like neighbours, and to about 0.03 electron. A positive imbalance makes Vzz more positive, but uneven p orbitals, which aren't counted, often outweigh it.", "At Ca1, Ca2, Ca3, O1, O2, O3, O4, O5, O6, O7 and O8, a coarser mesh of k-points may change the gradient by up to a quarter, or by 0.04 × 10²¹ V/m² where it is small.", "The gradients are those of the magnetic state, whose order, uneven filling of the orbitals or slight distortion can give a site a gradient or an asymmetry that the structure's symmetry forbids. Where it makes a site's atoms differ, the largest is given. Vzz runs from +3.81 to +4.10 at V1, from −2.66 to −2.45 at O5 and from +2.28 to +2.46 at O6. An NQR line leaves out the hyperfine field of that order, which would split it.", "Where the asymmetry is near 1, Vzz's sign and axis say little.", "The remaining notes are on the crystal's structure and ground state.", "The magnetic order is undecided, since most of the net moment is that of Ce spins, alone or in chains or layers, on which the other spins' couplings largely cancel, and no order was obtained that differs only in that these alternate.", "Against the structure on which the magnetic orders were first compared, the lowest one's relaxation strains the crystal by up to 1.3% and shifts atoms by up to 0.09 Å.", "The electrons with a U may settle in several states, and this is the lowest that a search found in this cell.", "The crystal comes out as a metal with its U, which suits insulators: a U favours moments, and an order of charges or orbitals that would open a gap can be missed."]}, "run_times": {"this_property": ["r²SCAN+U single point with electric field gradients, 2 runs (20 atoms, spin-polarised): 7.8 min (392 k-points) and 15 min (840 k-points) on 16 vCPUs (Intel Xeon).", "r²SCAN+U single point (20 atoms, 392 k-points, spin-polarised): 8.9 min on 16 vCPUs (Intel Xeon).", "Together these used 8.5 vCPU-hours."]}}